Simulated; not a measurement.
{"material": "amorphous Zn₆₆In₃₄ oxide", "nominal_atomic_percent": {"In": 15.67, "O": 53.92, "Zn": 30.41}, "how_its_cells_were_made": "The learned potential PET-MAD-S 1.6 cooled 6 melts of about 102 atoms (starting temperature 2900 to 3100 K) at 64 to 69 K/ps, with its pressure corrected to DFT's, to 45% of their starting temperature, and then to 300 K in a few ps. VASP, in r²SCAN+rVV10 without spin, then relaxed each glass's atoms and volume at 0 K. Springs kept the hot anions from pairing. So fast a quench leaves more disorder than a real glass has, and the composition may really crystallise or unmix.", "cells": 6, "density": {"method": "The volume that VASP's r²SCAN+rVV10 gave after the learned potential's quench.", "known_error": "It was 4% from the measured density (root mean square) in 45 oxide glasses and dense films.", "g_per_cm3": 6.09}, "thermal_conductivity": {"method": "Calculated by the harmonic theory of Allen and Feldman, in r²SCAN+rVV10 without spin, by our plane-wave PAW DFT code. That relaxed each cell's atoms again at its volume, to 0.003 eV/Å, and found its force constants by perturbation theory, at 500 eV and Γ. They were interpolated to 4×4×4 wavevectors, with the long-ranged forces of the Born charges. A mode's diffusivity sums its couplings to the others by the heat flux, and we gave that sum's delta function a Gaussian's standard deviation of 0.89 to 0.91 meV, which is four spacings of the lower half of the modes. The modes have Bose–Einstein statistics, and the structure is frozen at every temperature. Anharmonicity, the long free paths of sound waves, any electrons' heat and a film's interfaces are left out.", "known_error": "It usually reads low, and it failed its check on films. For about 55 bulk oxide glasses at room temperature, it gave a median 0.8 of the measured value, and 0.65 to 1.1 for eight in ten. About a quarter of those were measured as diffusivities, which we multiplied by our own heat capacities. For 19 oxide and nitride films the median was 0.8 too, but that range was 0.5 to 1.6, and it predicted the changes between one laboratory's films no better than assuming none. In–Zn and In–Ga–Zn oxides read 0.45 to 0.75, and no oxide of Hf or Zr could be checked. Other temperatures are nearly unchecked, and the cold values can be much lower still, as Si₃N₄'s was at 100 K.", "numerical_tests": "In tests on three to fourteen oxide cells each, other k-points, a higher cutoff or HSE06 moved the value at 300 K by under 2%. Twice the atoms moved Al₂O₃'s by 2%, and SiO₂'s by −1 ± 8%. VASP's force constants, with our own sum, agreed within 3% in two cells.", "cautions": ["Some of these results are doubtful; see the notes after them."], "at_300_k_w_per_m_k": 0.777, "its_standard_error_over_the_cells": 0.008, "by_cell_at_300_k_w_per_m_k": {"1": 0.782, "2": 0.786, "3": 0.781, "4": 0.756, "5": 0.753, "6": 0.806}, "thermal_diffusivity_at_300_k_mm2_per_s": 0.295, "by_temperature_w_per_m_k": {"100 K": 0.466, "150 K": 0.595, "200 K": 0.681, "250 K": 0.738, "300 K": 0.777, "400 K": 0.824, "500 K": 0.848, "600 K": 0.863}, "notes_on_the_results": {"cautions": ["In cell 3, some interpolated modes away from Γ are imaginary, and are left out."]}}, "minimum_thermal_conductivity": {"method": "Cahill and Pohl's formula, for comparison, with the speeds of sound from Voigt's averages of VASP's r²SCAN+rVV10 elastic constants. For those a learned potential proposed how the ions follow a strain.", "known_error": "For about 75 oxides and nitrides, the value at 300 K was a median 1.0 times the measured one, and 0.7 to 1.6 for eight in ten. Such cells' Young's moduli average about a fifth under the measured ones, so the speeds are probably a tenth low.", "longitudinal_and_transverse_speeds_km_per_s": [4.91, 2.4], "at_300_k_w_per_m_k": 0.89, "at_high_temperature_w_per_m_k": 0.99}, "thermodynamics": {"method": "Our harmonic sums over the same r²SCAN+rVV10 modes of our DFT code, at constant volume.", "known_error": "They weren't checked against measurements. They leave out anharmonicity, expansion, the glass transition and the configurational entropy.", "heat_capacity_j_per_g_k": {"100 K": 0.207, "150 K": 0.292, "200 K": 0.356, "250 K": 0.401, "300 K": 0.433, "400 K": 0.472, "500 K": 0.493, "600 K": 0.505}, "vibrational_entropy_at_300_k_j_per_k_and_mole_of_atoms": 23.5, "zero_point_energy_mev_per_atom": 57.7}, "vibrations": {"method": "Our sums over the same harmonic r²SCAN+rVV10 modes and Allen–Feldman diffusivities of our DFT code, with the cells pooled. A participation ratio is 1 where all atoms share a mode's energy equally.", "known_error": "They weren't checked against measurements. In four cells of various glasses, VASP's wavenumbers agreed within about 5 cm⁻¹ (root mean square). So small a cell describes the lowest band poorly, and overstates a localised mode's participation ratio.", "columns": ["per cent of the modes", "their mean diffusivity in mm²/s", "per cent of the conductivity at 300 K", "their mean participation ratio at Γ", "per cent of the infrared intensity at Γ, by the Born charges of every cell"], "by_wavenumber_per_cm": {"0 to 50": [2.2, 0.767, 7.0, 0.18, 0.3], "50 to 100": [11.3, 0.425, 20.0, 0.32, 1.3], "100 to 150": [14.2, 0.381, 22.1, 0.35, 2.0], "150 to 200": [9.7, 0.355, 13.6, 0.37, 3.1], "200 to 250": [8.5, 0.262, 8.6, 0.37, 4.6], "250 to 300": [6.6, 0.153, 3.7, 0.29, 9.2], "300 to 350": [6.2, 0.162, 3.5, 0.23, 13.9], "350 to 400": [6.2, 0.209, 4.2, 0.24, 20.1], "400 to 450": [6.9, 0.224, 4.6, 0.25, 17.8], "450 to 500": [7.1, 0.239, 4.7, 0.26, 12.2], "500 to 550": [6.7, 0.217, 3.7, 0.25, 6.7], "550 to 600": [6.8, 0.181, 2.9, 0.21, 4.6], "600 to 650": [5.0, 0.12, 1.3, 0.14, 2.7], "650 to 700": [2.1, 0.038, 0.2, 0.05, 1.2], "700 to 750": [0.4, 0.011, 0.0, 0.02, 0.3]}}, "dielectric_response": {"method": "Perturbation theory in r²SCAN+rVV10 by our DFT code, on a shifted 2×2×2 mesh, with the ions' part from the harmonic modes at Γ. One soft mode can dominate that part in a cell, so these are medians over every cell.", "known_error": "These weren't themselves checked against measurements. In 356 oxide cells both constants were a median 2% above those of a method in VASP, whose static constant erred by about 25% against measured oxides. That one was 1.6 to 1.8 times too high for five of nine films with much La or Zr, and only 0.4 to 0.6 of the four highest measured constants, those of Nb₂O₅, SrTa₂O₆, LaLuO₃ and a bismuth borate.", "electronic_dielectric_constant": 4.48, "static_dielectric_constant": 14.9, "mean_born_charges_e": {"In": 3.18, "O": -2.11, "Zn": 2.1}}, "run_times": ["r²SCAN+rVV10 relaxation, perturbation theory with a field and Allen–Feldman sums in our DFT code, 6 runs (102 atoms): 682 to 860 s each on 16 vCPUs (AMD EPYC, Intel Xeon)."]}